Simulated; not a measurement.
{"material": "amorphous Be₀.₉Si₀.₁O₁.₁ on GaN", "family": "amorphous insulators on GaN and silicon carbide", "design": {"channel": "GaN", "host": "Be", "guest": "Si", "share": 0.1, "nitrogen": 0}, "what": "one cell of amorphous Be₀.₉Si₀.₁O₁.₁", "formula": "Be62O76Si7", "method": "Quenched from the melt with the learned potential PET-MAD, which also gave the vibrations, and relaxed with its cell in r²SCAN (our DFT code). The gap with vibrations is from one snapshot, so its difference from the gap at rest is noisy. A gap is at Γ. It passes over one filled level for every 20 anions, and up to as many empty ones that are spread over fewer than ten atoms. The optical permittivity is from r²SCAN in VASP.", "check_against_measurements": {"summary": "Barriers for holes were compared with 18 photoemission values from three groups, mostly of simple oxides on GaN. A change of insulator within one group's values was 0.63 eV off, against 1.03 eV for predicting no change, but among the metal oxides alone it was hardly better than predicting no change. Barriers for electrons failed the same check (1.6 eV off, no better than no change), and oxynitrides, the interface's own dipole and the other properties are unchecked.", "properties": {"barrier for holes": {"bar": "missed, with an error in a change of 0.63 eV, where 0.5 was allowed and predicting no change gives 1.03", "least_change_taken_as_resolved": "0.65 eV"}}, "failed": {"barrier for electrons": "an error in a change of 1.63 eV, against a bar of 0.50 and 1.60 for predicting no change"}}, "known_limit": "Against 12 measured cases on GaN and SiC, ten of this method's conduction edges were within about 0.8 eV, as often high as low. MgO's was about 3 eV too low, and that of an oxide of Al and Ti 1.5 eV too high. So a change in the barrier for electrons between insulators was no better than predicting none.", "caveats": ["By our own rule, a cell is partly crystallised if its cations' strongest Bragg peak is over half a perfect crystal's. Glassy ones have 0.15 to 0.4 of it, and some lie between.", "The hybrid's gaps of these glasses can miss those of real films by about 2 eV either way. Silica's is 9.9 eV against a measured 8.9 (Afanas'ev and Stesmans, 2000), and MgO's barriers on GaN are 2.3 eV for holes and 0.1 for electrons, against a measured 1.2 and 2.8 (Supardan and colleagues, 2019)."], "quench_ps": 14.4, "partly_crystallised": false, "density_g_cm3": 2.35, "optical_permittivity_zz": 2.575, "gap_ev": {"r2scan": 5.572, "hse06": 6.721, "dielectric_dependent_pbe0": 8.854, "dielectric_dependent_pbe0_with_vibrations": 8.331}, "cations": {"Be": {"anions_around": 3.403, "median_bond_angstrom": 1.593}, "Si": {"anions_around": 4.0, "median_bond_angstrom": 1.635}}, "largest_force_left_ev_angstrom": 0.031, "structure_from_learned_potential": {"lattice_angstrom": [[11.149, 0.0, 0.0], [0.0, 11.149, 0.0], [0.0, 0.0, 11.149]], "sites_fractional": [["O", 0.305, 0.5712, 0.7682], ["O", 0.3731, 0.7714, 0.3905], ["O", 0.845, 0.667, 0.7293], ["Be", 0.7509, 0.9092, 0.9643], ["O", 0.9558, 0.3143, 0.7218], ["O", 0.2899, 0.9488, 0.2325], ["O", 0.2357, 0.4179, 0.6114], ["O", 0.0447, 0.2048, 0.9852], ["O", 0.687, 0.9871, 0.2007], ["O", 0.3007, 0.0803, 0.811], ["Be", 0.9161, 0.4662, 0.0323], ["O", 0.7989, 0.4169, 0.3019], ["O", 0.3912, 0.9256, 0.6402], ["Be", 0.3557, 0.7859, 0.6653], ["Be", 0.8403, 0.3688, 0.6589], ["O", 0.6101, 0.7934, 0.4713], ["O", 0.4537, 0.5375, 0.4272], ["Be", 0.5739, 0.0606, 0.9028], ["O", 0.5124, 0.6028, 0.9867], ["Be", 0.6432, 0.8981, 0.7533], ["Be", 0.3628, 0.649, 0.4642], ["O", 0.1938, 0.2844, 0.1704], ["Si", 0.5465, 0.2788, 0.0103], ["Si", 0.9086, 0.2224, 0.0266], ["O", 0.8091, 0.6529, 0.4417], ["Be", 0.887, 0.981, 0.863], ["Be", 0.2586, 0.0496, 0.9414], ["Be", 0.0855, 0.771, 0.6416], ["O", 0.6328, 0.3836, 0.9537], ["Be", 0.0266, 0.8277, 0.266], ["Si", 0.511, 0.5209, 0.2931], ["O", 0.416, 0.5579, 0.1931], ["Be", 0.3229, 0.228, 0.1419], ["Be", 0.4034, 0.1926, 0.801], ["O", 0.6402, 0.5907, 0.2805], ["O", 0.0035, 0.7488, 0.1639], ["O", 0.6942, 0.6097, 0.8764], ["Be", 0.041, 0.9708, 0.7158], ["O", 0.4324, 0.6769, 0.6082], ["Be", 0.6067, 0.0304, 0.3132], ["Be", 0.5836, 0.5115, 0.8897], ["Be", 0.1306, 0.7033, 0.4409], ["Be", 0.3618, 0.0303, 0.3256], ["Be", 0.7738, 0.5567, 0.5353], ["O", 0.3452, 0.8029, 0.8262], ["Be", 0.8541, 0.8079, 0.7237], ["Be", 0.1396, 0.3239, 0.2862], ["O", 0.1503, 0.6983, 0.8948], ["O", 0.7442, 0.9904, 0.4167], ["O", 0.0419, 0.5414, 0.0474], ["O", 0.6746, 0.803, 0.0304], ["O", 0.6796, 0.0344, 0.9785], ["O", 0.1982, 0.1924, 0.5974], ["O", 0.881, 0.4655, 0.8935], ["O", 0.0824, 0.055, 0.1578], ["Be", 0.5454, 0.2381, 0.2618], ["O", 0.5802, 0.3622, 0.5627], ["Be", 0.7622, 0.5289, 0.2336], ["Be", 0.2785, 0.9568, 0.5642], ["O", 0.8372, 0.5709, 0.1203], ["O", 0.9611, 0.0644, 0.7771], ["Be", 0.27, 0.836, 0.3107], ["Be", 0.4862, 0.8454, 0.4027], ["Be", 0.3292, 0.3847, 0.964], ["Si", 0.3838, 0.6067, 0.0596], ["Be", 0.9027, 0.3564, 0.2388], ["Be", 0.4318, 0.5793, 0.7131], ["Be", 0.0272, 0.7577, 0.8707], ["Be", 0.9698, 0.2127, 0.4038], ["Be", 0.9876, 0.4132, 0.8133], ["O", 0.6363, 0.9844, 0.6236], ["O", 0.2838, 0.512, 0.9981], ["O", 0.9194, 0.7028, 0.9416], ["Be", 0.7049, 0.093, 0.104], ["O", 0.6214, 0.7691, 0.7099], ["O", 0.5254, 0.9706, 0.8102], ["Be", 0.7957, 0.9271, 0.2916], ["O", 0.3157, 0.3344, 0.8292], ["O", 0.8392, 0.4368, 0.5397], ["O", 0.2157, 0.9293, 0.988], ["Be", 0.7593, 0.3619, 0.87], ["Be", 0.9444, 0.0063, 0.1137], ["O", 0.3989, 0.2849, 0.4896], ["Be", 0.5751, 0.7004, 0.5961], ["Be", 0.2209, 0.992, 0.1203], ["O", 0.0246, 0.7226, 0.5303], ["O", 0.6074, 0.2119, 0.1246], ["O", 0.8324, 0.234, 0.9011], ["O", 0.2723, 0.1252, 0.0543], ["O", 0.2261, 0.3545, 0.3945], ["O", 0.0544, 0.1051, 0.4093], ["O", 0.4141, 0.3256, 0.0558], ["Be", 0.0398, 0.0383, 0.2902], ["Be", 0.1623, 0.0936, 0.4976], ["O", 0.8985, 0.3482, 0.1006], ["Be", 0.7021, 0.6557, 0.7337], ["O", 0.0059, 0.8347, 0.7489], ["O", 0.5205, 0.4917, 0.7646], ["Be", 0.7078, 0.7013, 0.3585], ["Be", 0.8388, 0.6078, 0.8599], ["O", 0.5069, 0.1829, 0.9055], ["O", 0.2175, 0.7552, 0.6559], ["Be", 0.9284, 0.1993, 0.7948], ["Be", 0.347, 0.2766, 0.362], ["Be", 0.1478, 0.5594, 0.9526], ["Si", 0.2412, 0.4409, 0.7557], ["Be", 0.4987, 0.2549, 0.5845], ["O", 0.0061, 0.3132, 0.3156], ["O", 0.3251, 0.7345, 0.0637], ["Be", 0.6278, 0.6883, 0.9726], ["Be", 0.3889, 0.9307, 0.7898], ["O", 0.4689, 0.1622, 0.6775], ["O", 0.1375, 0.8032, 0.3447], ["Be", 0.6211, 0.4446, 0.6705], ["Be", 0.8909, 0.7342, 0.5152], ["Be", 0.2647, 0.2958, 0.5425], ["Si", 0.9511, 0.6551, 0.0775], ["O", 0.1533, 0.9894, 0.6372], ["O", 0.1158, 0.4644, 0.8296], ["O", 0.2251, 0.6027, 0.4524], ["Si", 0.7026, 0.9014, 0.527], ["O", 0.7786, 0.8996, 0.8137], ["Be", 0.2205, 0.4729, 0.4784], ["O", 0.8266, 0.8448, 0.5799], ["Be", 0.2678, 0.8042, 0.9598], ["O", 0.6227, 0.1641, 0.3506], ["Be", 0.6831, 0.8495, 0.1587], ["O", 0.8525, 0.1266, 0.1208], ["O", 0.8385, 0.2237, 0.4438], ["O", 0.897, 0.9447, 0.9949], ["O", 0.6602, 0.5805, 0.6113], ["Be", 0.5064, 0.0265, 0.6678], ["O", 0.7454, 0.7965, 0.2688], ["O", 0.7298, 0.3793, 0.737], ["Be", 0.7382, 0.1393, 0.4139], ["O", 0.2785, 0.0278, 0.4493], ["Be", 0.2172, 0.1028, 0.6973], ["Be", 0.4965, 0.3973, 0.4597], ["O", 0.3929, 0.1882, 0.2655], ["O", 0.4921, 0.9695, 0.3526], ["Be", 0.2441, 0.7025, 0.7871], ["Be", 0.8145, 0.3628, 0.4293], ["O", 0.5278, 0.3762, 0.3091], ["O", 0.9367, 0.9429, 0.2659], ["Be", 0.1375, 0.1788, 0.0904]]}, "structure_after_r2scan": {"lattice_angstrom": [[10.986, 0.095, 0.013], [0.095, 11.397, 0.072], [0.013, 0.072, 11.125]], "sites_fractional": [["O", 0.3003, 0.5744, 0.756], ["O", 0.3783, 0.7667, 0.3845], ["O", 0.8467, 0.6694, 0.7308], ["Be", 0.7486, 0.9068, 0.9663], ["O", 0.9575, 0.3115, 0.7264], ["O", 0.2906, 0.9471, 0.2367], ["O", 0.2312, 0.4183, 0.6061], ["O", 0.0435, 0.2038, 0.9824], ["O", 0.6835, 0.9868, 0.1992], ["O", 0.2796, 0.1176, 0.8135], ["Be", 0.9168, 0.4635, 0.0331], ["O", 0.7974, 0.4139, 0.3029], ["O", 0.3943, 0.9137, 0.6456], ["Be", 0.3519, 0.7813, 0.6272], ["Be", 0.8422, 0.3668, 0.6596], ["O", 0.6107, 0.7955, 0.4753], ["O", 0.4546, 0.5326, 0.4261], ["Be", 0.5722, 0.0618, 0.9022], ["O", 0.5124, 0.607, 0.9914], ["Be", 0.6463, 0.8957, 0.7523], ["Be", 0.3659, 0.6436, 0.4555], ["O", 0.1881, 0.2855, 0.1661], ["Si", 0.5461, 0.2793, 0.0059], ["Si", 0.9066, 0.2231, 0.028], ["O", 0.8138, 0.6514, 0.4424], ["Be", 0.8814, 0.9821, 0.8657], ["Be", 0.2623, 0.0606, 0.9384], ["Be", 0.0849, 0.7734, 0.6445], ["O", 0.63, 0.3862, 0.953], ["Be", 0.0243, 0.8235, 0.262], ["Si", 0.5149, 0.517, 0.2929], ["O", 0.4151, 0.5495, 0.1942], ["Be", 0.3225, 0.2343, 0.1392], ["Be", 0.3966, 0.1996, 0.7996], ["O", 0.642, 0.591, 0.2807], ["O", 0.9943, 0.7379, 0.1706], ["O", 0.6949, 0.6113, 0.8792], ["Be", 0.0399, 0.973, 0.7253], ["O", 0.4348, 0.6748, 0.599], ["Be", 0.6025, 0.0316, 0.311], ["Be", 0.5827, 0.5163, 0.8927], ["Be", 0.1307, 0.7039, 0.4388], ["Be", 0.3566, 0.0112, 0.3406], ["Be", 0.777, 0.5545, 0.5342], ["O", 0.3546, 0.7871, 0.8476], ["Be", 0.8554, 0.8079, 0.7251], ["Be", 0.1375, 0.3259, 0.283], ["O", 0.1436, 0.6904, 0.8869], ["O", 0.7469, 0.9897, 0.4161], ["O", 0.0424, 0.5387, 0.0475], ["O", 0.6704, 0.804, 0.0321], ["O", 0.6796, 0.0329, 0.9772], ["O", 0.1886, 0.1969, 0.5845], ["O", 0.8811, 0.4647, 0.8944], ["O", 0.0842, 0.0542, 0.1545], ["Be", 0.5456, 0.2403, 0.2594], ["O", 0.5765, 0.3631, 0.57], ["Be", 0.761, 0.5233, 0.2329], ["Be", 0.2753, 0.9636, 0.5842], ["O", 0.8344, 0.5646, 0.1199], ["O", 0.9543, 0.0652, 0.7817], ["Be", 0.2718, 0.827, 0.3014], ["Be", 0.4907, 0.841, 0.4014], ["Be", 0.3323, 0.3935, 0.9578], ["Si", 0.3817, 0.6071, 0.0636], ["Be", 0.9013, 0.3528, 0.2391], ["Be", 0.431, 0.5831, 0.7095], ["Be", 0.0232, 0.7538, 0.8703], ["Be", 0.9687, 0.2077, 0.4033], ["Be", 0.9883, 0.4101, 0.8153], ["O", 0.6354, 0.9823, 0.6239], ["O", 0.2861, 0.5182, 0.9942], ["O", 0.9153, 0.7007, 0.9447], ["Be", 0.7037, 0.0923, 0.1018], ["O", 0.6159, 0.7688, 0.7134], ["O", 0.5269, 0.9681, 0.8131], ["Be", 0.7949, 0.9263, 0.29], ["O", 0.3235, 0.347, 0.8235], ["O", 0.8414, 0.4342, 0.5388], ["O", 0.2337, 0.9368, 0.9883], ["Be", 0.7581, 0.365, 0.8714], ["Be", 0.9448, 0.0061, 0.1107], ["O", 0.3983, 0.2868, 0.4877], ["Be", 0.5787, 0.7025, 0.5944], ["Be", 0.229, 0.9981, 0.1205], ["O", 0.0275, 0.7248, 0.5326], ["O", 0.6092, 0.212, 0.1202], ["O", 0.8276, 0.2372, 0.904], ["O", 0.2766, 0.1271, 0.058], ["O", 0.2255, 0.3621, 0.3881], ["O", 0.0529, 0.0993, 0.4041], ["O", 0.4122, 0.3279, 0.0502], ["Be", 0.0408, 0.0332, 0.2862], ["Be", 0.161, 0.0945, 0.493], ["O", 0.8985, 0.3461, 0.1013], ["Be", 0.7015, 0.6566, 0.7362], ["O", 0.0048, 0.8373, 0.7502], ["O", 0.5218, 0.501, 0.7668], ["Be", 0.7147, 0.6977, 0.354], ["Be", 0.8406, 0.6071, 0.8614], ["O", 0.5078, 0.1847, 0.9019], ["O", 0.2198, 0.7658, 0.6588], ["Be", 0.9274, 0.1992, 0.801], ["Be", 0.3482, 0.284, 0.3585], ["Be", 0.1461, 0.56, 0.9476], ["Si", 0.2408, 0.4459, 0.7494], ["Be", 0.4963, 0.2553, 0.5865], ["O", 0.0045, 0.3096, 0.3186], ["O", 0.3207, 0.7328, 0.0805], ["Be", 0.6284, 0.6892, 0.9758], ["Be", 0.4211, 0.8841, 0.7869], ["O", 0.4661, 0.1596, 0.6763], ["O", 0.1385, 0.7983, 0.3386], ["Be", 0.6207, 0.4478, 0.6729], ["Be", 0.891, 0.732, 0.5192], ["Be", 0.259, 0.299, 0.5364], ["Si", 0.9485, 0.6491, 0.0793], ["O", 0.1527, 0.9995, 0.651], ["O", 0.1155, 0.4634, 0.8275], ["O", 0.2262, 0.604, 0.4513], ["Si", 0.7024, 0.9024, 0.5254], ["O", 0.7777, 0.897, 0.8148], ["Be", 0.219, 0.4755, 0.4739], ["O", 0.8258, 0.8422, 0.5803], ["Be", 0.2911, 0.8152, 0.9737], ["O", 0.6212, 0.1607, 0.3482], ["Be", 0.678, 0.8515, 0.1596], ["O", 0.8523, 0.1255, 0.1202], ["O", 0.8358, 0.2212, 0.4464], ["O", 0.8965, 0.9419, 0.9964], ["O", 0.6633, 0.583, 0.6116], ["Be", 0.5051, 0.0276, 0.6726], ["O", 0.7417, 0.799, 0.2705], ["O", 0.731, 0.3828, 0.7378], ["Be", 0.7373, 0.1366, 0.4141], ["O", 0.2783, 0.0208, 0.4602], ["Be", 0.2023, 0.1215, 0.6987], ["Be", 0.4988, 0.3955, 0.4605], ["O", 0.397, 0.2057, 0.2601], ["O", 0.4928, 0.9663, 0.3582], ["Be", 0.2495, 0.7061, 0.7921], ["Be", 0.8153, 0.3592, 0.4306], ["O", 0.5399, 0.3769, 0.3112], ["O", 0.9376, 0.9396, 0.2608], ["Be", 0.138, 0.1791, 0.089]]}, "run_times": ["r²SCAN and HSE06 on the channel's crystal in our DFT code (4 atoms): 11 s on 16 vCPUs (Intel Xeon).", "melt, quench and vibrations of the glass with PET-MAD, 6 runs (145 atoms): 2,583 to 5,007 s each on 4 vCPUs (AMD EPYC).", "r²SCAN relaxation of the glass in our DFT code, 6 runs (145 atoms): 66 to 202 s each on 16 vCPUs (AMD EPYC).", "levels of the glass in our DFT code, once with HSE06 and twice with dielectric-dependent PBE0, 6 runs (145 atoms): 202 to 421 s each on 16 vCPUs (AMD EPYC, Intel Xeon).", "melt and quench of the insulator on the channel with PET-MAD, 10 runs (330 atoms): 1,390 to 1,966 s each on 16 vCPUs (AMD EPYC).", "r²SCAN relaxation of the stack in our DFT code, 10 runs (420 atoms): 330 to 718 s each on 16 vCPUs (AMD EPYC, Intel Xeon)."]}